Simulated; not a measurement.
{"property": "adsorption energy", "adsorbate": "TaCl5", "adsorbate_name": "tantalum pentachloride", "adsorbate_formula": "Cl5Ta", "surface": "bare wurtzite ZnO(10-10)", "series": ["Adsorption of compounds of Ta on bare wurtzite ZnO(10-10), changing the ligands", "Adsorption of the compounds MCl5 on bare wurtzite ZnO(10-10), changing the central atom M", "Adsorption of TaCl5 on the bare nonpolar faces of hexagonal semiconductors, changing the compound", "Adsorption of TaCl5 on bare oxides, changing the oxide", "Adsorption of TaCl5 on wurtzite ZnO(10-10), changing how the surface is ended"], "definition": "The energy of the slab with one adsorbate, less those of the relaxed clean slab and the free adsorbate, so that a negative one means binding. It has no zero-point, thermal or spin–orbit term.", "method": "Plane-wave PAW DFT, with a dipole correction and Gaussian smearing of 0.01 eV, extrapolated to none. r²SCAN+rVV10 relaxed the slabs at a cutoff of 570 eV with the Γ point. rev-vdW-DF2, RPBE-D3, HSE06-D3 and ωB97M-V are self-consistent single points on those structures, at 510 eV (570 for ωB97M-V). D3 is the dftd3 library's, with zero damping for RPBE and Becke–Johnson damping for HSE06. The free adsorbate is in a box, at Γ. The DFT code's cutoffs are the middle of a smooth edge, and its single points have its search for lower electronic states. The slab's runs have no spin, and that with the adsorbate was tested for a magnetic state.", "slab": "The slab was cut from the bulk crystal, with 4 bilayers, of which the lowest 2 are held. Its back is bare and relaxed. Its cell has 64 Zn and 64 O, and one adsorbate on one side, which is 0.75 per nm².", "search": "The learned potential PET-MAD with D3 and another learned potential proposed poses from 208 starts and 48 further moves. DFT took a few steps in 12 trials, and went on to relax 4. The search was for the whole molecule, and didn't look for its reactions, whose products may lie much lower. Starts were put in contact, so a barrier may lie between the gas and a structure here.", "known_errors": "Against 25 measured energies of small molecules on bare MgO, TiO₂ and ZnO, r²SCAN+rVV10 passed our check. It missed them by 0.12 eV on average (20% of their mean), always binding too strongly, and changes between like cases by 0.08 eV (23%). The other methods' errors in the energies were 9% in rev-vdW-DF2, 17% in RPBE-D3, 24% in HSE06-D3 and 19% in ωB97M-V. None of those adsorbates had Cl or Ta, so this case counts as unchecked. In 76 adsorptions of molecules on silicon and, less often, its oxide and nitride, mostly weak ones, the mean differences from our values corrected to CCSD(T) were 8% (0.05 eV) for r²SCAN+rVV10, 10% for rev-vdW-DF2, 12% for ωB97M-V, 15% for RPBE-D3 and 17% for HSE06-D3. In 70 random cases, two searches that were at least as thorough as this one differed by over 0.05 eV in five (by up to 1.2 eV, or about 50%), and in a sixth only one of them found a minimum with the molecule whole. So a lower structure is missed in a few per cent or more. In 25 cases, 1.3 to 2 times the area moved the energy by 0.02 eV on average (1%), and 0.19 at most. In 27 cases on nine crystalline faces, a slab half as thick again moved it by 0.01 eV on average (1%) and 0.08 at most, but on rutile TiO₂(110) the thickness moved it by up to 0.3 eV (12%).", "adsorption_energy_eV": {"r²SCAN+rVV10": -3.95, "rev-vdW-DF2": -3.37, "RPBE-D3": -3.34, "HSE06-D3": -4.22, "ωB97M-V": -4.2}, "agreement": "The 5 functionals agree on the sign. They span 0.88 eV, or 22% of r²SCAN+rVV10's value.", "lower_product_from_another_start": {"about": "So in r²SCAN+rVV10 the whole adsorbate is at best metastable. The barrier to this wasn't calculated and may be high, and other products may lie lower.", "binding": "It is split into Cl3Ta (bonded to the surface's O and Zn) and 2 × Cl (bonded to the surface's Zn). Within the adsorbate 2 Ta–Cl bonds opened. Within the slab 4 Zn–O bonds opened and 2 Zn–O bonds formed.", "energy_from_the_same_zero_eV": {"r²SCAN+rVV10": -4.06, "rev-vdW-DF2": -3.47, "RPBE-D3": -3.59, "HSE06-D3": -4.33, "ωB97M-V": -4.32}}, "in_r²SCAN+rVV10": {"geometry": {"about": "A bond here is a distance within 0.4 Å of the sum of two covalent radii, or 0.3 Å with H.", "binding": "Its Ta is bonded to 2 O of the surface; 4 of its Cl are each bonded to 1 Zn of the surface. Within the slab 1 Zn–O bond opened and 1 Zn–O bond formed.", "bonds_to_the_surface": {"adsorbate Ta (which had bonds to 5 Cl) to surface O (which had bonds to 3 Zn)": {"ang": [1.88, 2.01], "bond_index_ICOBI": [1.17, 0.83]}, "adsorbate Cl (which had bonds to 1 Ta) to surface Zn (which had bonds to 3 O)": {"ang": [2.23, 2.26, 2.28, 2.31], "bond_index_ICOBI": [0.31, 0.27, 0.27, 0.24]}}, "height_of_its_lowest_Ta_over_the_outermost_O_ang": 1.52, "its_most_changed_bonds_free_and_adsorbed_ang": {"Ta–Cl": [[2.267, 2.647], [2.267, 2.644], [2.267, 2.549], [2.319, 2.59]]}, "largest_move_in_the_slab_but_for_H_ang": {"Zn": 1.2}, "shortest_distance_to_its_periodic_images_ang": 6.23}, "parts_of_the_energy_eV": {"straining_the_slab": 4.72, "straining_the_adsorbate": 5.46, "between_its_periodic_images_without_the_slab": 0.01, "joining_the_two_in_those_shapes": -14.14}, "rVV10's_term_within_the_whole_eV": -0.66, "bader_charges_e": {"net_on_the_adsorbate's_atoms": -0.17, "at_its_closest_bonds_before_and_after": {"adsorbate Ta (which had bonds to 5 Cl)": [2.56, 2.72], "surface O (which had bonds to 3 Zn)": [-1.25, -1.18], "adsorbate Cl (which had bonds to 1 Ta)": [-0.5, -0.58], "surface Zn (which had bonds to 3 O)": [1.25, 1.28]}}, "dipole_of_the_free_adsorbate_debye": 0.01, "shift_of_the_vacuum_level_on_adsorption_eV": 0.86, "vibrations": {"about": "Harmonic and unscaled. The slab is fixed but for atoms bonded to the adsorbate (unless 6.5 or more times as heavy as their partner), so some modes are partly the slab's. The zero-point change is with all of it fixed. The adsorbed list has only modes with over 12% of their kinetic energy on the adsorbate, so it may lack the Ta–O stretching against the surface, in which mostly the slab's lighter atom moves. Modes against the surface are rough, and those under 100 cm⁻¹ aren't listed.", "free_per_cm": [406, 405, 405, 365, 332, 188, 187, 167, 141, 141], "adsorbed_per_cm": [351, 337, 325, 311, 298, 285, 236, 232, 219, 211, 199, 184, 183, 178, 167, 161, 152, 150, 135, 131, 128, 121, 106], "change_of_zero_point_energy_on_adsorption_eV": 0.04}, "other_relaxed_structures": [{"binding": "Its Ta is bonded to 2 O of the surface; 4 of its Cl are each bonded to 1 Zn of the surface.", "closest_bonds": ["adsorbate Ta (which had bonds to 5 Cl) to surface O (which had bonds to 3 Zn), 1.98 Å", "adsorbate Ta (which had bonds to 5 Cl) to surface O (which had bonds to 3 Zn), 1.98 Å"], "energy_from_the_same_zero_eV": -3.85}, {"binding": "Its Ta is bonded to 1 O of the surface; 4 of its Cl are each bonded to 1 Zn of the surface. Within the slab 1 Zn–O bond opened and 1 Zn–O bond formed.", "closest_bonds": ["adsorbate Ta (which had bonds to 5 Cl) to surface O (which had bonds to 3 Zn), 1.83 Å", "adsorbate Cl (which had bonds to 1 Ta) to surface Zn (which had bonds to 3 O), 2.28 Å"], "energy_from_the_same_zero_eV": -3.34}], "structure": {"about": "In Å, from the slab's nearest atom, with z along the outward normal.", "cell_ang": [[12.903, 0.0, 0.0], [0.0, 10.392, 0.0], [0.0, 0.0, 30.0]], "adsorbate": ["Ta -1.27 -0.01 1.39", "Cl 0.19 2.14 1.86", "Cl -2.98 1.82 1.84", "Cl 0.36 -2.03 1.93", "Cl -1.11 0.05 3.73", "Cl -2.84 -1.96 2.05"], "nearest_atoms_of_the_slab": ["O 0.00 0.00 0.00", "O -2.60 -0.20 -0.11", "Zn 0.29 -3.13 0.00", "Zn -2.90 -2.28 -0.18", "Zn 0.28 3.27 -0.12", "Zn -2.94 3.10 -0.08", "Zn -1.31 0.67 -1.38", "O -4.48 2.32 -1.07", "O 1.81 2.38 -1.05", "O -1.31 2.56 -1.12", "Zn -4.46 0.37 -0.87", "O 1.92 -2.90 -1.08", "O -1.32 -2.89 -1.08", "Zn 1.81 0.41 -0.84", "O -4.52 -2.83 -1.06", "O -2.95 4.97 -0.13", "O 0.30 5.21 -0.25", "Zn 3.47 -2.03 -0.42"]}}, "orbital_levels_from_the_vacuum_eV": {"about": "A thin slab's edges differ from a thick crystal's, and may be those of either face. An empty level within 1.2 eV of the vacuum is left out.", "r²SCAN+rVV10": {"clean_slab_over_the_whole_zone": {"highest_filled": -5.9, "lowest_empty": -4.64}, "free_adsorbate": {"highest_filled": -8.12, "lowest_empty": -4.33}, "with_the_adsorbate_on_the_mesh": {"highest_filled": -6.78, "lowest_empty": -5.45, "shares_of_those_on_the_adsorbate": [0.0, 0.02]}}, "HSE06": {"clean_slab_over_the_whole_zone": {"highest_filled": -6.7, "lowest_empty": -4.16}, "free_adsorbate": {"highest_filled": -8.75, "lowest_empty": -4.07}, "with_the_adsorbate_on_the_mesh": {"highest_filled": -7.66, "lowest_empty": -5.03, "shares_of_those_on_the_adsorbate": [0.0, 0.01]}}}, "runs_below": "They are those on the slab with its adsorbate, and any that ran out of memory. The references' had like inputs, and are left out with their warnings. The first steps were stopped after six on purpose, which the DFT code can call a failure.", "run_times": ["relaxations with a learned potential, and not DFT (134 atoms): 38 s on one shared H100.", "search for poses with the learned potential PET-MAD-S 1.6.0 and D3 (134 atoms): 898 s on 16 vCPUs (AMD EPYC).", "r²SCAN+rVV10 first steps from several poses in the DFT code, 4 runs (134 atoms): 186 to 467 s each on 8 vCPUs (AMD EPYC, Intel Xeon).", "r²SCAN+rVV10 relaxation, 2 runs (134 atoms): 158 to 721 s each on 8 vCPUs (Intel Xeon).", "r²SCAN+rVV10 forces at displaced structures, for vibrations, in the DFT code (134 atoms): 5,229 s on 8 vCPUs (Intel Xeon).", "r²SCAN+rVV10 single point, 4 runs (134 atoms): 174 to 251 s each on 8 vCPUs (AMD EPYC).", "rev-vdW-DF2 and RPBE single points, 2 runs (134 atoms): 64 to 65 s each on 8 vCPUs (AMD EPYC, Intel Xeon).", "HSE06 single point, 2 runs (134 atoms): 516 to 923 s each on 8 vCPUs (AMD EPYC, Intel Xeon).", "ωB97M-V single point, 2 runs (134 atoms): 1,729 to 1,982 s each on 8 vCPUs (AMD EPYC)."]}